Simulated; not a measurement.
{"formula": "Zn5Ga", "space_group": "P-62m", "property": "Bader charges", "method": {"name": "r²SCAN, with Bader's analysis of the density", "program": "our DFT code", "known_error": "In our tests on over 100 crystals, our DFT code's and VASP's mean charges of an element differed by 0.01 e in the median, and by about 0.3 e at most, in perchlorates, where our DFT code's match a calculation with all the electrons."}, "notes": ["Sites are numbered by element in the order of the structure's list, and are given only where an element's atoms differ by 0.05 e or more.", "A Bader charge is not an oxidation state: in a salt it's usually smaller, and in an alloy it also counts how the atoms share the space.", "Our own script averages the atoms' charges, and gives any maximum of the density on a bond between two like atoms of a non-metal or metalloid to those atoms.", "Electrons between the atoms, as in an electride, count as an atom's unless the density has a maximum there."], "caution": "The crystal's structure or ground state is in some doubt; see the notes after the results.", "structure": {"cell": {"a": 4.476, "c": 5.313}, "sites": [["Zn", "2c", "1/3", "2/3", 0], ["Zn", "3g", 0.3331, 0, 0.5], ["Ga", "1a", 0, 0, 0]], "relaxed_in": "r²SCAN", "starting_structure": "a calculated one from the Open Quantum Materials Database"}, "values": {"mean_charges_e": {"Zn": 0.02, "Ga": -0.11}, "charges_of_unlike_sites_e": {"Zn1": 0.07, "Zn2": -0.01}, "mean_basin_volumes_Å3": {"Zn": 15.1, "Ga": 16.9}}, "ground_state": {"method": "r²SCAN", "program": "our DFT code", "energy_above_hull_meV_per_atom": 51, "magnetic_order": "none"}, "notes_on_the_results": {"notes": ["The remaining notes are on the crystal's structure and ground state.", "The crystal's relaxation moved far from the starting structure."]}, "run_times": {"this_property": ["Our DFT code, r²SCAN single point with Bader charges (6 atoms, 1,089 k-points): 35 s on 4 vCPUs (Intel Xeon)."]}}